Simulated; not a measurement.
{"formula": "Ni5InSe", "space_group": "P4/mmm", "property": "relaxed structure and formation energy", "method": {"name": "r²SCAN", "program": "dft", "known_error": "On alloys and other crystals with few anions or none in our tests, it missed measured formation enthalpies by 0.05 eV per atom and volumes by 1.5% on average. Its competing phases and elements may have used any of our builds. Put on one zero, their energies agreed within 0.13 meV per atom in nine of ten, but about one magnetic run in fifty ended in another state."}, "notes": ["A learned potential took the relaxation's first steps, and DFT finished it. No distortion of lower symmetry was looked for, except any that an order of spins or orbitals brings, so the crystal may be unstable against one.", "The hull is built from a list of measured and predicted phases of these elements, in the same method. Most of those were relaxed by a learned potential and then loosely by DFT, which in a few left the potential's cell as it was.", "In our tests the cohesive energies of 22 transition metals missed by 0.4 eV per atom on average, and a compound carries its elements' errors in proportion.", "The states at the Fermi level are averaged over about 0.1 eV.", "A label such as Ni1 counts that element's sites, in the structure's order.", "Our list of phases has no other structure of this formula, so none was compared."], "structure": {"cell": {"a": 3.719, "c": 6.561}, "sites": [["Ni", "1a", 0, 0, 0], ["Ni", "4i", 0, 0.5, 0.282], ["In", "1c", 0.5, 0.5, 0], ["Se", "1b", 0, 0, 0.5]], "relaxed_in": "r²SCAN", "before_relaxation": {"source": "a guess, made by putting other elements into another crystal's structure, and relaxing or resizing it with learned potentials", "space_group": "P4/mmm", "cell": {"a": 3.724, "c": 6.541}, "sites": [["Ni", "1a", 0, 0, 0], ["Ni", "4i", 0, 0.5, 0.283], ["In", "1c", 0.5, 0.5, 0], ["Se", "1b", 0, 0, 0.5]]}}, "values": {"formation_energy_eV_per_atom": -0.077, "energy_above_hull_meV_per_atom": 118, "cohesive_energy_eV_per_atom": 4.1, "band_gap_eV": 0.0, "states_at_fermi_level_per_eV_per_atom": 0.62, "unenhanced_sommerfeld_coefficient_mJ_per_K2_per_mol_of_atoms": 1.45, "density_g_per_cm3": 8.92, "volume_Å3_per_atom": 12.96, "magnetic_order": "none", "dimensions_of_bonding": 3, "is_polar": false, "nearest_neighbours_Å": {"Ni–Se": 2.35, "Ni–In": 2.62, "Ni–Ni": 2.62}, "neighbours": {"Ni1": "8 Ni at 2.62 Å and 4 In at 2.63 Å [cuboctahedron]", "Ni2": "2 Se at 2.35 Å (105° apart), 7 Ni (2 at 2.62, 4 at 2.63 and 1 at 2.86 Å) and 2 In at 2.62 Å", "In": "12 Ni (8 at 2.62 and 4 at 2.63 Å) [cuboctahedron]", "Se": "8 Ni at 2.35 Å [SeNi₈ cube]"}, "shortest_distances_of_other_pairs_Å": {"In–In": 3.72}, "lowest_mixture_of_other_formulas": [{"formula": "Ni", "share_of_atoms": 0.714}, {"formula": "InSe", "space_group": "P6_3/mmc", "share_of_atoms": 0.286, "formation_energy_eV_per_atom": -0.682, "structure_is_from": "the Materials Project"}], "energy_above_that_mixture_meV_per_atom": 118}, "notes_on_the_results": {"notes": ["The formation energy is relative to ferromagnetic fcc Ni, tetragonal In and trigonal Se.", "The relaxed crystal is itself among the listed phases, one built by analogy with a form of Pd₅InSe.", "No lower state came from starting with parallel or opposed spins. The first, coarse run had moments, which died in the relaxation."]}, "run_times": {"relaxation_and_ground_state": ["The learned potential PET-OMat, first guess at the structure, which DFT may not use (7 atoms): 12 s on 4 vCPUs (AMD EPYC).", "r²SCAN single point, 11 runs: from 8 s (7 atoms, 486 k-points, light settings) to 48 s (14 atoms, 256 k-points, spin-polarised, light settings) on 4 vCPUs (Intel Xeon), summing to 3.9 min.", "r²SCAN single point (14 atoms, 243 k-points, spin-polarised, light settings): 15 s on 16 vCPUs (Intel Xeon).", "r²SCAN relaxation, 2 runs (7 atoms, 392 k-points, spin-polarised, 5 steps): 16 s each on 16 vCPUs (Intel Xeon).", "r²SCAN single point with band energies (7 atoms, 486 k-points, bands at 234 k-points): 30 s on 4 vCPUs (Intel Xeon).", "Together these used 31 vCPU-minutes."]}}